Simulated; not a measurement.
{"formula": "BiSiF7", "space_group": "P2_1", "property": "phonon spectrum", "method": {"name": "harmonic phonons by finite displacements in r²SCAN", "program": "The DFT code for the forces and phonopy 4.13 for the interpolation, with our own scripts for the force constants and sums", "known_error": "In our tests of r²SCAN on insulators without moments, the highest optical frequency at Γ, without any longitudinal shift, was typically 1.3% from the measured one (91 crystals) and the entropy at 298 K 1.2% (62), with nine in ten within about 6 and 4%, but one soft polar mode was 30% too low."}, "notes": ["The force constants are from frozen waves at 8 distinct wavevectors, on a superlattice that is at least 10 Å across.", "The LO–TO splitting is from Born charges and ε∞ found by perturbation theory with r²SCAN.", "The optical frequencies at Γ are without the shift of the longitudinal modes.", "The sums over the modes are given whether or not the crystal survives to each temperature, and leave out anharmonicity and thermal expansion.", "An instability between the calculated wavevectors could be missed, as could a weak one to a uniform strain.", "The Debye temperature is that of a Debye spectrum with the same mean frequency, and can lie far from the usual one, which rests on the sound waves.", "The dispersion's lines are in the reciprocal axes of the conventional cell, and run from Γ up to the wave that doubles the primitive cell. A point with * is interpolated, which is least sure for the lowest branches, and can make a real mode imaginary. At ζ = 0 the longitudinal modes have their shift for that direction.", "Wavevectors q are in the reciprocal axes of the conventional cell.", "The vibrations are calculated without spin–orbit coupling, which can shift them with such heavy atoms.", "The remaining notes are on the crystal's structure and ground state.", "Without spin–orbit coupling, the gap in r²SCAN of a compound of Pb, Bi or Po can be far wider than the real one, as it is in PbTe and Bi₂Te₃.", "With spin–orbit coupling a gap in r²SCAN is usually too narrow, so it needn't be nearer the real one than the gap without."], "structure": {"cell": {"a": 5.915, "b": 5.185, "c": 7.864, "beta": 100.4}, "sites": [["Bi", "2a", 0.1689, 0, 0.1841], ["Si", "2a", 0.2996, 0.0233, 0.7174], ["F", "2a", 0.0681, 0.8357, 0.7176], ["F", "2a", 0.1031, 0.6301, 0.0387], ["F", "2a", 0.127, 0.2921, 0.7105], ["F", "2a", 0.2535, 0.0156, 0.5013], ["F", "2a", 0.3488, 0.0452, 0.9386], ["F", "2a", 0.4739, 0.7227, 0.2852], ["F", "2a", 0.4752, 0.7674, 0.732]], "relaxed_in": "r²SCAN", "starting_structure": "a guess, made by putting other elements into another crystal's structure, and relaxing or resizing it with learned potentials"}, "values": {"has_imaginary_modes": false, "highest_frequency_cm-1": 835, "optical_frequencies_at_gamma_cm-1": [59, 65, 71, 76, 86, 93, 105, 111, 119, 126, 130, 135, 144, 148, 157, 210, 221, 229, 241, 246, 248, 265, 272, 278, 286, 329, 340, 368, 377, 388, 389, 392, 397, 439, 456, 466, 469, 470, 473, 483, 486, 490, 559, 652, 661, 684, 692, 695, 701, 707, 714], "highest_longitudinal_frequency_at_gamma_cm-1": 834, "frequencies_at_zone_boundary_cm-1": {"q = (0, 0, 1/2)": [34, 42, 55, 67, 69, 71, 84, 84, 100, 101, 112, 114, 122, 131, 144, 147, 172, 184, 209, 225, 232, 243, 245, 247, 266, 275, 277, 286, 329, 369, 373, 374, 387, 392, 392, 401, 444, 457, 461, 471, 472, 481, 486, 486, 490, 508, 660, 662, 694, 695, 697, 705, 753, 807], "q = (1/2, 0, 0)": [43, 53, 63, 71, 81, 85, 97, 101, 101, 105, 109, 110, 127, 131, 134, 140, 163, 182, 212, 226, 231, 242, 246, 261, 268, 272, 275, 279, 331, 370, 374, 378, 384, 385, 393, 396, 426, 436, 465, 467, 474, 478, 481, 488, 491, 492, 659, 667, 687, 691, 703, 716, 776, 814], "q = (1/2, 1/2, 0)": [44, 44, 61, 61, 81, 81, 92, 92, 109, 109, 118, 118, 125, 125, 137, 137, 144, 144, 217, 217, 242, 242, 260, 260, 269, 269, 275, 275, 342, 342, 368, 368, 378, 378, 394, 394, 449, 449, 472, 472, 479, 479, 493, 493, 560, 560, 661, 661, 690, 690, 702, 702, 712, 712], "q = (1/2, 0, 1/2)": [49, 58, 70, 73, 80, 86, 95, 99, 103, 106, 110, 115, 120, 132, 146, 147, 166, 188, 211, 228, 236, 238, 252, 257, 265, 272, 273, 281, 334, 368, 376, 377, 384, 385, 394, 401, 423, 432, 445, 452, 470, 472, 475, 477, 491, 497, 651, 673, 683, 693, 704, 714, 802, 834], "q = (1/2, 1/2, 1/2)": [56, 56, 73, 73, 84, 84, 93, 93, 104, 104, 120, 120, 129, 129, 142, 142, 147, 147, 220, 220, 240, 240, 259, 259, 270, 270, 275, 275, 344, 344, 368, 368, 379, 379, 392, 392, 442, 442, 471, 471, 482, 482, 490, 490, 526, 526, 666, 666, 694, 694, 706, 706, 737, 737], "q = (0, 1/2, 0)": [66, 66, 77, 77, 90, 90, 100, 100, 106, 106, 121, 121, 134, 134, 148, 148, 152, 152, 218, 218, 246, 246, 257, 257, 267, 267, 280, 280, 353, 353, 370, 370, 381, 381, 394, 394, 438, 438, 469, 469, 474, 474, 482, 482, 491, 491, 665, 665, 697, 697, 708, 708, 778, 778], "q = (0, 1/2, 1/2)": [66, 66, 80, 80, 94, 94, 102, 102, 105, 105, 125, 125, 137, 137, 145, 145, 163, 163, 221, 221, 250, 250, 253, 253, 267, 267, 283, 283, 348, 348, 371, 371, 382, 382, 395, 395, 429, 429, 451, 451, 470, 470, 480, 480, 494, 494, 661, 661, 697, 697, 706, 706, 804, 804]}, "dispersion_cm-1": {"(ζ, 0, 0)": {"ζ = 0": [0, 0, 0, 59, 65, 71, 76, 86, 93, 105, 118, 119, 126, 134, 135, 147, 157, 199, 209, 226, 229, 241, 246, 261, 265, 274, 278, 286, 329, 360, 368, 377, 388, 390, 395, 397, 439, 460, 465, 470, 472, 474, 485, 486, 490, 559, 655, 661, 684, 692, 701, 706, 714, 828], "ζ = 1/4*": [31, 46, 50, 62, 68, 81, 86, 93, 97, 106, 110, 114, 125, 134, 139, 142, 155, 194, 211, 227, 228, 241, 247, 261, 266, 273, 277, 282, 330, 367, 370, 377, 386, 391, 392, 396, 433, 449, 461, 468, 475, 475, 483, 490, 490, 524, 656, 666, 684, 690, 704, 715, 741, 824], "ζ = 1/2": [43, 53, 63, 71, 81, 85, 97, 101, 101, 105, 109, 110, 127, 131, 134, 140, 163, 182, 212, 226, 231, 242, 246, 261, 268, 272, 275, 279, 331, 370, 374, 378, 384, 385, 393, 396, 426, 436, 465, 467, 474, 478, 481, 488, 491, 492, 659, 667, 687, 691, 703, 716, 776, 814]}, "(0, ζ, 0)": {"ζ = 0": [0, 0, 0, 59, 65, 72, 76, 86, 93, 111, 118, 119, 130, 131, 144, 148, 156, 169, 210, 221, 241, 244, 246, 248, 265, 272, 280, 286, 340, 358, 368, 377, 389, 392, 393, 397, 445, 456, 466, 469, 472, 473, 483, 487, 490, 559, 652, 683, 684, 695, 700, 707, 713, 804], "ζ = 1/4*": [36, 50, 52, 71, 77, 83, 86, 98, 98, 113, 121, 121, 129, 133, 143, 147, 153, 163, 213, 221, 244, 246, 249, 253, 265, 271, 280, 284, 344, 356, 370, 375, 384, 387, 392, 395, 442, 448, 463, 471, 474, 475, 483, 485, 491, 520, 657, 677, 692, 699, 706, 711, 731, 799], "ζ = 1/2": [66, 66, 77, 77, 90, 90, 100, 100, 106, 106, 121, 121, 134, 134, 148, 148, 152, 152, 218, 218, 246, 246, 257, 257, 267, 267, 280, 280, 353, 353, 370, 370, 381, 381, 394, 394, 438, 438, 469, 469, 474, 474, 482, 482, 491, 491, 665, 665, 697, 697, 708, 708, 778, 778]}, "(0, 0, ζ)": {"ζ = 0": [0, 0, 0, 59, 65, 71, 76, 87, 93, 105, 115, 119, 126, 135, 137, 148, 157, 201, 209, 223, 229, 241, 246, 251, 265, 273, 278, 286, 329, 364, 368, 378, 388, 389, 397, 398, 439, 456, 465, 470, 472, 476, 483, 486, 490, 566, 658, 661, 692, 693, 698, 701, 714, 820], "ζ = 1/4*": [23, 27, 52, 57, 68, 70, 76, 84, 96, 107, 110, 119, 124, 133, 140, 147, 161, 196, 209, 224, 230, 242, 245, 249, 266, 274, 278, 286, 329, 366, 370, 377, 387, 390, 395, 399, 440, 456, 463, 470, 473, 480, 484, 487, 489, 538, 659, 662, 693, 696, 697, 703, 731, 815], "ζ = 1/2": [34, 42, 55, 67, 69, 71, 84, 84, 100, 101, 112, 114, 122, 131, 144, 147, 172, 184, 209, 225, 232, 243, 245, 247, 266, 275, 277, 286, 329, 369, 373, 374, 387, 392, 392, 401, 444, 457, 461, 471, 472, 481, 486, 486, 490, 508, 660, 662, 694, 695, 697, 705, 753, 807]}}, "density_of_states": {"bin_width_cm-1": 50, "percent_of_modes": [2, 13, 15, 3, 8, 10, 2, 12, 3, 14, 2, 0, 0, 7, 4, 2, 1]}, "mean_frequency_cm-1": 330, "mean_frequency_by_element_cm-1": {"Bi": 108, "Si": 559, "F": 329}, "debye_temperature_of_the_mean_frequency_K": 634, "widest_gap_cm-1": 84, "branch_groups": [{"branches": 28, "range_cm-1": [0, 287], "kinetic_energy_percent": {"F": 75, "Bi": 21}}, {"branches": 8, "range_cm-1": [329, 401], "kinetic_energy_percent": {"F": 99}}, {"branches": 10, "range_cm-1": [423, 566], "kinetic_energy_percent": {"F": 85, "Si": 14}}, {"branches": 8, "range_cm-1": [650, 835], "kinetic_energy_percent": {"F": 56, "Si": 44}}], "zero_point_energy_meV_per_atom": 61.4, "vibrational_free_energy_meV_per_atom": {"50 K": 61, "100 K": 59, "200 K": 47, "298 K": 27, "600 K": -70, "1000 K": -255}, "vibrational_entropy_J_per_K_mol_atoms": {"50 K": 2.3, "100 K": 6.9, "200 K": 15.7, "298 K": 22.8, "600 K": 38.0, "1000 K": 50.2}, "isochoric_heat_capacity_J_per_K_mol_atoms": {"50 K": 4.4, "100 K": 9.3, "200 K": 16.0, "298 K": 19.6, "600 K": 23.3, "1000 K": 24.3}, "isochoric_specific_heat_at_298_K_J_per_g_K": 0.476, "mean_on_site_force_constant_N_per_m": {"Bi": 206, "Si": 598, "F": 160}, "rms_displacement_along_one_axis_at_298_K_Å": {"Bi": 0.081, "Si": 0.078, "F": 0.124}, "rms_displacement_along_one_axis_at_0_K_Å": {"Bi": 0.031, "Si": 0.042, "F": 0.065}, "rms_displacement_by_axis_at_298_K_Å": {"Bi": {"a": 0.081, "b": 0.084, "c": 0.077}, "Si": {"a": 0.078, "b": 0.081, "c": 0.074}, "F": {"a": 0.124, "b": 0.131, "c": 0.115}}}, "ground_state": {"method": "r²SCAN", "program": "dft", "energy_above_hull_meV_per_atom": 0, "magnetic_order": "none"}, "notes_on_the_results": {"notes": ["The zone's boundary is listed only where a wave doubles the cell. The softest mode there has 64% of its kinetic energy on Bi and 30% on F, and moves the atoms mostly along b."]}, "run_times": {"this_property": ["r²SCAN single point, 55 runs (18 atoms, 64 k-points): 20 to 32 s each on 4 vCPUs (AMD EPYC), summing to 22 min.", "r²SCAN single point, 189 runs (36 atoms, 32 k-points): 10 to 26 s each on 16 vCPUs (AMD EPYC), summing to 52 min.", "r²SCAN DFPT permittivity and Born charges with their ground state (18 atoms, 48 k-points, further k-points of its own for the field's response): 14 s on 16 vCPUs (AMD EPYC).", "phonopy, phonon spectrum and thermal properties from given force constants (18 atoms): 5 s on 4 vCPUs (AMD EPYC).", "phonopy, phonon density of states from given force constants (18 atoms): 2 s on 4 vCPUs (AMD EPYC).", "phonopy, phonon dispersion from given force constants (18 atoms): 2 s on 4 vCPUs (AMD EPYC).", "Together these used 16 vCPU-hours."]}}